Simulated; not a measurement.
{"formula": "K5Ni3N3", "space_group": "P-62m", "property": "band gap", "method": {"name": "HSE06, without phonons or spin–orbit coupling", "program": "dft", "known_error": "In our tests HSE06 closed several narrow gaps, of up to 0.3 eV, and an optical one of 0.75 eV. A zero can also be false where the real crystal has a lower symmetry."}, "notes": ["The calculation keeps the crystal's symmetry, so it could miss a gap that needs orbitals or charges to order, or atoms to pair."], "values": {"band_gap_eV": 0.0}, "structure": {"cell": {"a": 8.944, "c": 3.44}, "sites": [["K", "2c", "1/3", "2/3", 0], ["K", "3f", 0.2668, 0, 0], ["Ni", "3g", 0.6348, 0, 0.5], ["N", "3f", 0.6339, 0, 0]], "relaxed_in": "r²SCAN", "starting_structure": "a calculated one from the Alexandria database"}, "ground_state": {"method": "r²SCAN", "program": "dft", "energy_above_hull_meV_per_atom": 0, "band_gap_eV": 0.0, "magnetic_order": "none"}, "run_times": {"this_property": ["HSE06 single point with band energies (11 atoms, 72 k-points, bands at 4 k-points): 26 s on 16 vCPUs (AMD EPYC).", "HSE06 single point (11 atoms, 72 k-points): 31 s on 16 vCPUs (Intel Xeon).", "Together these used 15 vCPU-minutes."]}}